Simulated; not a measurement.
{"formula": "MgCoGa", "space_group": "Pmmm", "property": "optical response and colour of a metal", "method": {"name": "r²SCAN", "program": "dft", "known_error": "In our tests on 21 metals, its reflectance near 633 nm missed the measured one by 4 percentage points in the median, but by 19 to 28 in copper, TiN and AuAl₂, and in an earlier test by 38 in VN."}, "notes": ["The spectrum is that of independent particles, without local fields or spin–orbit coupling. The free electrons' damping isn't calculated, but taken as 0.1 eV. The transitions between bands are smeared by 0.1 eV, and their lifetimes, which would smooth peaks and dips, are left out.", "A reflectance is a flat surface's at normal incidence, and the colour is that of its mirror reflection in daylight. They and ε are means over polarisations. The film is free-standing and has that mean ε, and the sunlight is AM1.5G. The sphere is far smaller than the wavelength, and a value for a range is a mean over photon energy. The dip is the lowest clear local minimum from 390 to 750 nm, and its place is only rough.", "These are the figures of the magnetic order that is given, and can change much with that order. The plasma energy and colour can be far off if the moments are false.", "The remaining notes are on the crystal's structure and ground state.", "r²SCAN puts the magnetic metals Cr, Fe and Co too low in energy beside many of their compounds, so one that has been made can seem unstable, most of all where that element is among its competing phases.", "r²SCAN can give a metal moments that are too large, or that the real one lacks, and can choose the wrong order."], "caution": "Some of these results are doubtful; see the notes after them.", "structure": {"cell": {"a": 2.776, "b": 3.92, "c": 4.528}, "sites": [["Mg", "1a", 0, 0, 0], ["Co", "1d", 0.5, 0, 0.5], ["Ga", "1g", 0, 0.5, 0.5]], "relaxed_in": "r²SCAN", "starting_structure": "a calculated one from the Alexandria database"}, "values": {"unscreened_plasma_energy_of_free_electrons_eV": null, "polarisation_of_plasmon_and_onset": "none, as they are those of the mean ε", "lowest_plasmon_eV": null, "interband_onset_eV": null, "reflectance_percent": {"450 nm": 44, "550 nm": 53, "633 nm": 57, "650 nm": 57}, "permittivity_at_633_nm": {"ε1": -3.5, "ε2": 19}, "dip_in_reflectance": {"wavelength_nm": 400, "reflectance_percent": 41}, "interband_ε2": {"0.5 eV": 7.3, "0.75 eV": 18, "1 eV": 34, "1.25 eV": 73, "1.5 eV": 38, "2 eV": 18, "3 eV": 12, "5 eV": 7.2}, "plasmonic_quality_−ε1/ε2_at_633_nm": 0.19, "colour_CIELAB": {"L*": 78, "a*": 1, "b*": 9, "C*": 9}, "sunlight_absorbed_by_an_opaque_piece_percent": 43, "daylight_through_a_10_nm_film_percent": 28, "width_of_hyperbolic_range_eV": 0.0, "absorption_of_a_small_sphere_in_water_um2_per_um3": {"400 to 700 nm": 17, "700 to 1350 nm": 3.3}, "mean_interband_ε2_from_800_to_2500_nm": 36}, "ground_state": {"method": "r²SCAN", "program": "dft", "energy_above_hull_meV_per_atom": 92, "magnetic_order": "antiferromagnetic"}, "notes_on_the_results": {"notes": ["In this method it is a semimetal, whose few free carriers depend on how the Fermi level is smeared. Their plasma energy comes out about 0.4 eV (0.5 along a, 0.4 along b and 0.4 along c), which is too rough to count as a value, and the plasmon gets none either.", "Up to 8 eV, the mean ε₂ of the transitions between bands has local peaks of 74 at 1.2 eV and 15 at 3.7 eV. It is already over 1 at 0.3 eV, the lowest energy that is looked at, so no onset is given.", "At 633 nm, by axis, ε is 5.7 + 18i along a, −12 + 24i along b and −4.0 + 15i along c. Depending on the polarisation, it reflects 48% along a, 68% along b and 55% along c, a contrast of 20 points.", "The absorption of a small sphere of it in water has no strong, clear peak between 0.5 and 5 eV, but rises to 67 μm² per μm³ by 5 eV. The sphere's plasmon needs ε₁ near −3.5 and a small ε₂.", "From 1.70 eV to 3.31 eV, ε₁ is negative for one polarisation and positive for another, and that is the widest of several such stretches. But to count as hyperbolic it has to be larger in size than ε₂ in both, and no such range is 0.05 eV wide. Within that stretch it comes nearest at 2.53 eV, where ε is 5.9 + 11i along a, −7.5 + 14i along b and −0.82 + 8.2i along c.", "The remaining notes are on the crystal's structure and ground state.", "The crystal lies 92 meV per atom above another structure of this formula, one from OQMD in space group Imma."]}, "run_times": {"this_property": ["r²SCAN single point with independent-particle optics (6 atoms, 10×10×10 k-mesh, 81 bands, k·p interpolation between the k-points, spin-polarised): 60 s on 16 vCPUs (Intel Xeon)."]}}